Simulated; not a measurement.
{"formula": "Ag3SnP7", "space_group": "P2_1/m", "property": "infrared spectrum", "method": {"name": "r²SCAN, from the harmonic vibrations at Γ and the Born charges", "program": "dft", "known_error": "In our tests of r²SCAN on 200 measured infrared and Raman lines of 41 crystals, half of the frequencies were within 1.6% and nine in ten within 7%, soft ones worst, but no intensity was compared with a measurement."}, "notes": ["By symmetry, the optical modes are 18Ag + 15Bg, seen in Raman spectra alone; and 14Au + 16Bu, seen in infrared spectra alone.", "Only a few kinds of bond are examined in naming a mode's motion, so it may also stretch others.", "The lines are at their harmonic, transverse frequencies. Stability away from Γ wasn't calculated. Intensities are areas, averaged over directions and for a mole of the formula as it's written. A relative one has the largest as 100, and is null where symmetry forbids the line. Brackets give the direction of the field that is absorbed. Only the main shares of the kinetic energy are given.", "The values leave out spin–orbit coupling."], "values": {"infrared_active_lines": 30, "strongest_line_cm-1": 169, "its_intensity_km_per_mol": 77.2, "total_intensity_km_per_mol": 490, "highest_polar_longitudinal_frequency_cm-1": 466, "lines": [{"frequency_cm-1": 55, "symmetry": "Ag", "relative_intensity": null, "raman_active": true, "kinetic_energy": "Ag 71%, Sn 19%"}, {"frequency_cm-1": 59, "symmetry": "Ag", "relative_intensity": null, "raman_active": true, "kinetic_energy": "Ag 81%"}, {"frequency_cm-1": 64, "symmetry": "Bu (⊥ b)", "relative_intensity": 2, "raman_active": false, "kinetic_energy": "Ag 97%"}, {"frequency_cm-1": 64, "symmetry": "Bg", "relative_intensity": null, "raman_active": true, "kinetic_energy": "Ag 97%"}, {"frequency_cm-1": 70, "symmetry": "Au (∥ b)", "relative_intensity": 0, "raman_active": false, "kinetic_energy": "Ag 66%, P 34%"}, {"frequency_cm-1": 74, "symmetry": "Ag", "relative_intensity": null, "raman_active": true, "kinetic_energy": "Ag 82%"}, {"frequency_cm-1": 76, "symmetry": "Au (∥ b)", "relative_intensity": 3, "raman_active": false, "kinetic_energy": "Ag 79%, P 15%"}, {"frequency_cm-1": 76, "symmetry": "Ag", "relative_intensity": null, "raman_active": true, "kinetic_energy": "Ag 53%, Sn 32%"}, {"frequency_cm-1": 80, "symmetry": "Bg", "relative_intensity": null, "raman_active": true, "kinetic_energy": "Ag 66%, Sn 18%, P 16%"}, {"frequency_cm-1": 87, "symmetry": "Bu (⊥ b)", "relative_intensity": 9, "raman_active": false, "kinetic_energy": "Ag 63%, Sn 31%"}, {"frequency_cm-1": 87, "symmetry": "Bg", "relative_intensity": null, "raman_active": true, "kinetic_energy": "Ag 82%"}, {"frequency_cm-1": 88, "symmetry": "Au (∥ b)", "relative_intensity": 2, "raman_active": false, "kinetic_energy": "Ag 83%"}, {"frequency_cm-1": 92, "symmetry": "Bu (⊥ b)", "relative_intensity": 19, "raman_active": false, "kinetic_energy": "Ag 70%, P 19%"}, {"frequency_cm-1": 94, "symmetry": "Bg", "relative_intensity": null, "raman_active": true, "kinetic_energy": "Ag 90%"}, {"frequency_cm-1": 100, "symmetry": "Ag", "relative_intensity": null, "raman_active": true, "kinetic_energy": "Ag 70%, P 19%"}, {"frequency_cm-1": 102, "symmetry": "Au (∥ b)", "relative_intensity": 2, "raman_active": false, "kinetic_energy": "Ag 58%, Sn 36%"}, {"frequency_cm-1": 104, "symmetry": "Ag", "relative_intensity": null, "raman_active": true, "kinetic_energy": "Ag 55%, Sn 27%, P 18%"}, {"frequency_cm-1": 108, "symmetry": "Bu (⊥ b)", "relative_intensity": 12, "raman_active": false, "kinetic_energy": "Ag 62%, Sn 23%"}, {"frequency_cm-1": 112, "symmetry": "Bg", "relative_intensity": null, "raman_active": true, "kinetic_energy": "Sn 56%, Ag 37%"}, {"frequency_cm-1": 133, "symmetry": "Au (∥ b)", "relative_intensity": 43, "raman_active": false, "kinetic_energy": "P 66%, Sn 21%"}, {"frequency_cm-1": 135, "symmetry": "Bu (⊥ b)", "relative_intensity": 23, "raman_active": false, "kinetic_energy": "Sn 40%, P 34%, Ag 26%"}, {"frequency_cm-1": 142, "symmetry": "Ag", "relative_intensity": null, "raman_active": true, "kinetic_energy": "P 72%, Ag 17%"}, {"frequency_cm-1": 143, "symmetry": "Bg", "relative_intensity": null, "raman_active": true, "kinetic_energy": "P 97%"}, {"frequency_cm-1": 144, "symmetry": "Ag", "relative_intensity": null, "raman_active": true, "kinetic_energy": "Sn 51%, Ag 43%"}, {"frequency_cm-1": 157, "symmetry": "Bu (⊥ b)", "relative_intensity": 23, "raman_active": false, "kinetic_energy": "Ag 43%, P 36%, Sn 21%"}, {"frequency_cm-1": 159, "symmetry": "Au (∥ b)", "relative_intensity": 0, "raman_active": false, "kinetic_energy": "P 68%, Ag 32%"}, {"frequency_cm-1": 168, "symmetry": "Bg", "relative_intensity": null, "raman_active": true, "kinetic_energy": "P 98%"}, {"frequency_cm-1": 169, "symmetry": "Bu (⊥ b)", "relative_intensity": 100, "raman_active": false, "kinetic_energy": "P 53%, Ag 27%, Sn 19%"}, {"frequency_cm-1": 197, "symmetry": "Au (∥ b)", "relative_intensity": 31, "raman_active": false, "kinetic_energy": "P 85%"}, {"frequency_cm-1": 200, "symmetry": "Bg", "relative_intensity": null, "raman_active": true, "kinetic_energy": "P 84%"}, {"frequency_cm-1": 206, "symmetry": "Ag", "relative_intensity": null, "raman_active": true, "kinetic_energy": "P 80%"}, {"frequency_cm-1": 216, "symmetry": "Bg", "relative_intensity": null, "raman_active": true, "kinetic_energy": "P 94%"}, {"frequency_cm-1": 224, "symmetry": "Au (∥ b)", "relative_intensity": 22, "raman_active": false, "kinetic_energy": "P 91%"}, {"frequency_cm-1": 225, "symmetry": "Bu (⊥ b)", "relative_intensity": 66, "raman_active": false, "kinetic_energy": "P 89%"}, {"frequency_cm-1": 226, "symmetry": "Ag", "relative_intensity": null, "raman_active": true, "kinetic_energy": "P 89%"}, {"frequency_cm-1": 270, "symmetry": "Ag", "relative_intensity": null, "raman_active": true, "kinetic_energy": "P 94%"}, {"frequency_cm-1": 272, "symmetry": "Bg", "relative_intensity": null, "raman_active": true, "kinetic_energy": "P 90%"}, {"frequency_cm-1": 279, "symmetry": "Ag", "relative_intensity": null, "raman_active": true, "kinetic_energy": "P 94%"}, {"frequency_cm-1": 292, "symmetry": "Bu (⊥ b)", "relative_intensity": 16, "raman_active": false, "kinetic_energy": "P 98%"}, {"frequency_cm-1": 300, "symmetry": "Au (∥ b)", "relative_intensity": 0, "raman_active": false, "kinetic_energy": "P 95%"}, {"frequency_cm-1": 309, "symmetry": "Bu (⊥ b)", "relative_intensity": 0, "raman_active": false, "kinetic_energy": "P 95%"}, {"frequency_cm-1": 310, "symmetry": "Bu (⊥ b)", "relative_intensity": 63, "raman_active": false, "kinetic_energy": "P 96%"}, {"frequency_cm-1": 313, "symmetry": "Ag", "relative_intensity": null, "raman_active": true, "kinetic_energy": "P 95%"}, {"frequency_cm-1": 323, "symmetry": "Bg", "relative_intensity": null, "raman_active": true, "kinetic_energy": "P 95%"}, {"frequency_cm-1": 330, "symmetry": "Au (∥ b)", "relative_intensity": 6, "raman_active": false, "kinetic_energy": "P 96%"}, {"frequency_cm-1": 334, "symmetry": "Ag", "relative_intensity": null, "raman_active": true, "kinetic_energy": "P 94%"}, {"frequency_cm-1": 344, "symmetry": "Bu (⊥ b)", "relative_intensity": 19, "raman_active": false, "kinetic_energy": "P 94%"}, {"frequency_cm-1": 385, "symmetry": "Ag", "relative_intensity": null, "raman_active": true, "kinetic_energy": "P 99%", "motion": "stretches P–P"}, {"frequency_cm-1": 402, "symmetry": "Bu (⊥ b)", "relative_intensity": 17, "raman_active": false, "kinetic_energy": "P 99%"}, {"frequency_cm-1": 402, "symmetry": "Bg", "relative_intensity": null, "raman_active": true, "kinetic_energy": "P 100%", "motion": "stretches P–P"}, {"frequency_cm-1": 411, "symmetry": "Au (∥ b)", "relative_intensity": 11, "raman_active": false, "kinetic_energy": "P 100%", "motion": "stretches P–P"}, {"frequency_cm-1": 437, "symmetry": "Au (∥ b)", "relative_intensity": 47, "raman_active": false, "kinetic_energy": "P 100%", "motion": "stretches P–P"}, {"frequency_cm-1": 440, "symmetry": "Bu (⊥ b)", "relative_intensity": 1, "raman_active": false, "kinetic_energy": "P 100%", "motion": "stretches P–P"}, {"frequency_cm-1": 442, "symmetry": "Ag", "relative_intensity": null, "raman_active": true, "kinetic_energy": "P 100%", "motion": "stretches P–P"}, {"frequency_cm-1": 444, "symmetry": "Bg", "relative_intensity": null, "raman_active": true, "kinetic_energy": "P 100%", "motion": "stretches P–P"}, {"frequency_cm-1": 446, "symmetry": "Bu (⊥ b)", "relative_intensity": 21, "raman_active": false, "kinetic_energy": "P 100%", "motion": "stretches P–P"}, {"frequency_cm-1": 453, "symmetry": "Au (∥ b)", "relative_intensity": 10, "raman_active": false, "kinetic_energy": "P 100%", "motion": "stretches P–P"}, {"frequency_cm-1": 454, "symmetry": "Ag", "relative_intensity": null, "raman_active": true, "kinetic_energy": "P 100%", "motion": "stretches P–P"}, {"frequency_cm-1": 457, "symmetry": "Bg", "relative_intensity": null, "raman_active": true, "kinetic_energy": "P 100%", "motion": "stretches P–P"}, {"frequency_cm-1": 460, "symmetry": "Au (∥ b)", "relative_intensity": 28, "raman_active": false, "kinetic_energy": "P 100%", "motion": "stretches P–P"}, {"frequency_cm-1": 465, "symmetry": "Bu (⊥ b)", "relative_intensity": 38, "raman_active": false, "kinetic_energy": "P 100%", "motion": "stretches P–P"}, {"frequency_cm-1": 465, "symmetry": "Bg", "relative_intensity": null, "raman_active": true, "kinetic_energy": "P 100%", "motion": "stretches P–P"}, {"frequency_cm-1": 467, "symmetry": "Ag", "relative_intensity": null, "raman_active": true, "kinetic_energy": "P 100%", "motion": "stretches P–P"}]}, "structure": {"cell": {"a": 6.387, "b": 11.139, "c": 6.539, "beta": 108.28}, "sites": [["Ag", "2e", 0.0745, 0.25, 0.3252], ["Ag", "4f", 0.3084, 0.6033, 0.684], ["Sn", "2e", 0.6922, 0.25, 0.9569], ["P", "2e", 0.2695, 0.25, 0.7257], ["P", "4f", 0.1664, 0.081, 0.8412], ["P", "4f", 0.1958, 0.5901, 0.2833], ["P", "4f", 0.2788, 0.0888, 0.195]], "relaxed_in": "r²SCAN", "starting_structure": "a measured one from the Crystallography Open Database"}, "ground_state": {"method": "r²SCAN", "program": "dft", "energy_above_hull_meV_per_atom": 0, "magnetic_order": "none"}, "notes_on_the_results": {"notes": ["The Born charges, as means over directions and each element's atoms, are 0.49 for Ag, 2.08 for Sn and −0.51 for P. A line's dipole needn't follow from the mean Born charges, since their principal values run from 1.69 to 2.83 for Sn and from −1.14 to 0.51 for P.", "The remaining notes are on the crystal's structure and ground state.", "At its size, the gap in r²SCAN is typically 20 to 40% too narrow, by our tests, and can be under half the real one."]}, "run_times": {"this_property": ["r²SCAN DFPT Γ-point phonons, permittivity and Born charges with their ground state (22 atoms, 48 k-points, 144-point k-mesh for the density and further k-points of its own for the field's response): 4.0 min on 16 vCPUs (AMD EPYC)."]}}